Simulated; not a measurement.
{"formula": "CuZn3InS5", "space_group": "P1", "property": "Seebeck coefficient against doping and temperature", "of": {"carriers": "holes"}, "method": {"name": "Boltzmann equation at a constant relaxation time, on r²SCAN's bands with spin–orbit coupling", "program": "The DFT code and BoltzTraP2 26.3.1", "known_error": "In our only tests with gaps over 1 eV in r²SCAN, on three oxides and TiCoSb, whose gaps reach 2.2 eV, it fell short of all 14 measured coefficients, typically by a third. Our checks add no k-points between the lines that a note describes, so a value can occasionally be off by several times what they show, above all where many bands cross near an edge, as in a supercell."}, "notes": ["Each mass is that of one parabolic band with as many holes and the same conductivity or Seebeck coefficient.", "The values without an axis are for grains of all orientations side by side. In so low a symmetry the axes are the conductivity's principal ones, which are found anew at each doping and temperature.", "While one sign of carrier conducts, the coefficient depends on how the relaxation time changes with energy, and not on its length. The second set of values has scattering in proportion to the density of states, which in doped crystals missed measurements by more, nearly always falling short, and sometimes had the wrong sign.", "The highest power factor is sought among the dopings of 10¹⁷ to 10²¹ per cm³ that give the coefficient the carriers' own sign, and leave the Fermi level within 0.5 eV of the gap.", "Doping only moves the Fermi level in the static crystal's bands, which is crude at 10²¹ per cm³. Phonon drag and polarons are left out, and whether the crystal can be so doped or so heated isn't calculated.", "The remaining notes are on the crystal's structure and ground state.", "r²SCAN puts Cu's and Ag's filled d levels too high, so such a compound's gap is typically 0.6 to 1.1 eV too narrow, and can close."], "caution": "Some of these results are doubtful; see the notes after them.", "structure": {"cell": {"a": 6.321, "b": 6.658, "c": 10.172, "alpha": 109.11, "beta": 90.02, "gamma": 89.97}, "sites": [["Cu", "1a", 0, 0, 0], ["Cu", "1a", 0.4993, 0.8712, 0.3973], ["Zn", "1a", 0.0033, 0.2028, 0.4015], ["Zn", "1a", 0.4972, 0.265, 0.2067], ["Zn", "1a", 0.496, 0.4629, 0.5892], ["Zn", "1a", 0.4987, 0.6697, 0.0017], ["Zn", "1a", 0.9903, 0.4022, 0.7944], ["Zn", "1a", 0.9972, 0.7995, 0.598], ["In", "1a", 0.499, 0.0616, 0.7994], ["In", "1a", 0.9978, 0.5984, 0.1997], ["S", "1a", 0.3627, 0.9988, 0.0099], ["S", "1a", 0.3657, 0.4143, 0.7971], ["S", "1a", 0.3674, 0.7907, 0.5868], ["S", "1a", 0.3694, 0.1957, 0.3999], ["S", "1a", 0.3907, 0.6001, 0.2006], ["S", "1a", 0.8624, 0.88, 0.4077], ["S", "1a", 0.8675, 0.2478, 0.1984], ["S", "1a", 0.8677, 0.6714, 0.9895], ["S", "1a", 0.8672, 0.4698, 0.5974], ["S", "1a", 0.8913, 0.0678, 0.8014]], "relaxed_in": "r²SCAN", "starting_structure": "a calculated one from the Materials Project"}, "values": {"net_doping_per_cm3": [1e+18, 1e+19, 1e+20, 1e+21], "seebeck_coefficient_microvolt_per_K": {"300 K": [581, 385, 206, 82], "600 K": [698, 501, 307, 133], "900 K": [739, 553, 356, 167]}, "seebeck_coefficient_with_scattering_by_density_of_states_microvolt_per_K": {"300 K": [496, 300, 125, 30], "600 K": [613, 416, 224, 65], "900 K": [245, 474, 284, 102]}, "seebeck_coefficient_by_axis_microvolt_per_K": {"best conducting": {"300 K": [563, 367, 188, 68], "600 K": [677, 479, 286, 115], "900 K": [724, 534, 338, 157]}, "second": {"300 K": [615, 418, 233, 94], "600 K": [724, 526, 330, 150], "900 K": [758, 572, 375, 175]}, "third": {"300 K": [597, 401, 222, 98], "600 K": [718, 520, 325, 144], "900 K": [734, 565, 368, 175]}}, "conductivity_over_relaxation_time_1e18_per_ohm_m_s": {"300 K": [0.015, 0.15, 1.3, 9.9], "600 K": [0.01, 0.1, 1.0, 8.1], "900 K": [0.0075, 0.074, 0.73, 6.2]}, "conductivity_over_relaxation_time_by_axis_1e18_per_ohm_m_s": {"best conducting": {"300 K": [0.027, 0.27, 2.3, 14], "600 K": [0.016, 0.16, 1.5, 11], "900 K": [0.011, 0.11, 1.0, 8.2]}, "second": {"300 K": [0.012, 0.12, 1.2, 11], "600 K": [0.011, 0.11, 1.1, 9.8], "900 K": [0.0088, 0.087, 0.86, 7.7]}, "third": {"300 K": [0.0048, 0.047, 0.44, 4.1], "600 K": [0.0039, 0.039, 0.38, 3.4], "900 K": [0.0031, 0.03, 0.3, 2.6]}}, "undoped_seebeck_coefficient_microvolt_per_K": {"900 K": -650}, "undoped_seebeck_coefficient_with_scattering_by_density_of_states_microvolt_per_K": {"900 K": -695}, "undoped_seebeck_coefficient_by_axis_microvolt_per_K": {"best conducting": {"900 K": -645}, "second": {"900 K": -600}, "third": {"900 K": -709}}, "undoped_conductivity_over_relaxation_time_1e18_per_ohm_m_s": {"900 K": 0.0027}, "undoped_conductivity_over_relaxation_time_by_axis_1e18_per_ohm_m_s": {"best conducting": {"900 K": 0.003}, "second": {"900 K": 0.0025}, "third": {"900 K": 0.0024}}, "undoped_carriers_of_each_sign_per_cm3": {"900 K": 2.1e+16}, "fermi_level_below_the_valence_band_top_eV": {"300 K": [-0.11, -0.05, 0.02, 0.13], "600 K": [-0.29, -0.17, -0.05, 0.1], "900 K": [-0.51, -0.33, -0.15, 0.05]}, "conductivity_mass_in_electron_masses": {"300 K": [1.9, 1.9, 2.1, 2.9], "600 K": [2.7, 2.7, 2.8, 3.5], "900 K": [3.8, 3.8, 3.9, 4.6]}, "seebeck_mass_in_electron_masses": {"300 K": [2.0, 2.0, 2.2, 2.9], "600 K": [2.4, 2.5, 2.5, 2.6], "900 K": [2.5, 2.5, 2.5, 2.4]}, "highest_power_factor_over_relaxation_time_1e10_W_per_m_K2_s": {"300 K": 7.0, "600 K": 15, "900 K": 18}, "doping_at_that_power_factor_per_cm3": {"300 K": 6e+20, "600 K": 7e+20, "900 K": 8e+20}, "seebeck_coefficient_at_that_power_factor_microvolt_per_K": {"300 K": 108, "600 K": 163, "900 K": 185}, "gap_of_these_bands_eV": 1.3}, "ground_state": {"method": "r²SCAN", "program": "dft", "energy_above_hull_meV_per_atom": 11, "magnetic_order": "none"}, "notes_on_the_results": {"notes": ["The undoped crystal's own electrons and holes change the coefficient by 10 μV/K or more up to 10¹⁸ per cm³ at 900 K, and the second set's often at heavier doping and lower temperature too. Those values hang on the gap, and on giving electrons and holes the same relaxation time. r²SCAN usually makes a gap too narrow. HSE06 gives these bands a gap of 2.18 eV.", "The bands have a gap of 1.30 eV, against a gap of 1.31 eV without spin–orbit coupling.", "Within 0.3 eV of their top, the valence bands have maxima at Γ (one valley), at Γ (one valley, 0.07 eV lower), at Γ (one valley, 0.12 eV lower), at a point near k = (0, 0.2, −0.58) (2 valleys, in one spin–orbit branch, 0.26 eV lower) and further off at other points. Here k is in the reciprocal axes of the conventional cell. Valleys with a barrier of under 15 meV between them count as one. Where the coupling parts the spins, a valley that is named for a point may lie beside it. Where two bands cross, the interpolation can make the crossing look like a valley.", "The sums count the calculated bands' states within 1.2 eV of the band edges, with BoltzTraP2's limit on the Fermi function's argument (fd._FD_XMAX) set to 60. For the second set, our script finds the mean squared velocity at each energy in bins of 0.005 meV, on up to eight randomly shifted k-meshes.", "BoltzTraP2 interpolated the bands from 610 k-points that symmetry leaves distinct, and misses further points near the edges by about 1 meV. The crystal's lattice planes lie up to 9.6 Å apart, so each k-point near a band edge was put on a line of 12 across the zone, at right angles to those planes. As a check, the sums were repeated with lines of half as many, and with a Fourier series that is smoother from one line to the next, each time with other random shifts. That changes the given tables of Seebeck coefficients and conductivities by 1% or less, with a coefficient's size taken as at least 86 μV/K and at most 500.", "The undoped values hang on the gap, and the coefficient above all on the assumption that electrons and holes have the same relaxation time. At 900 K they hold only for a perfect crystal, since a real one's defects can outnumber so few carriers. At 300 and 600 K so few carriers cross the gap that they aren't given."]}, "run_times": {"this_property": ["r²SCAN+SOC single point with band energies, 4 runs (20 atoms, 24 k-points): from 27 s (bands at 7 k-points) to 85 s (bands at 62 k-points) on 16 vCPUs (AMD EPYC), summing to 4.2 min.", "r²SCAN+SOC single point with band energies, 3 runs (20 atoms, 24 k-points, bands at 151 k-points): 4.4 to 6.4 min each on 16 vCPUs (Intel Xeon), summing to 17 min.", "BoltzTraP2, band interpolation and Boltzmann transport, 3 runs (20 atoms, 24 bands): from 55 s (610 irreducible k-points) to 80 s (385 irreducible k-points) on 4 vCPUs (AMD EPYC), summing to 3.5 min.", "BoltzTraP2, band interpolation and search for valleys (20 atoms, 24 bands, 163 irreducible k-points): 13 s on 4 vCPUs (Intel Xeon).", "Together these used 5.8 vCPU-hours."]}}